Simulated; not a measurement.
{"formula": "Y2GeNbN5", "space_group": "Cmc2_1", "property": "spin–orbit splittings at the band edges", "method": {"name": "r²SCAN with spin–orbit coupling", "program": "dft", "known_error": "In our tests on 11 semiconductors with no atom heavier than tellurium, r²SCAN's split-off energies were typically 5% under the measured ones (in Carrier and Wei, arXiv:cond-mat/0403409), while its gaps are usually too narrow, and its spin splittings have had only one test against measurement (Sakano et al., arXiv:1205.3005)."}, "notes": ["The bands, and so the gap, were made self-consistent with spin–orbit coupling, with no atom moved.", "Coordinates of k are in the reciprocal axes of the conventional cell."], "values": {"r²SCAN_gap_without_the_coupling_eV": 0.59, "r²SCAN_gap_with_the_coupling_eV": 0.59, "valence_top_at": "Γ", "conduction_bottom_at": "zone-boundary point k = (0, 1, 0)", "valence_spin_splitting_meV": 0, "valence_spin_splitting_coefficient_α_eV_Å": "under 0.05", "conduction_spin_splitting_meV": 0, "conduction_spin_splitting_coefficient_α_eV_Å": "under 0.05"}, "structure": {"cell": {"a": 3.164, "b": 13.64, "c": 10.087}, "sites": [["Y", "4a", 0, 0.1174, 0], ["Y", "4a", 0, 0.1293, 0.4321], ["Ge", "4a", 0, 0.491, 0.2377], ["Nb", "4a", 0, 0.2259, 0.7073], ["N", "4a", 0, 0.057, 0.6644], ["N", "4a", 0, 0.2855, 0.0688], ["N", "4a", 0, 0.2965, 0.3428], ["N", "4a", 0, 0.3704, 0.7026], ["N", "4a", 0, 0.4995, 0.4202]], "relaxed_in": "r²SCAN", "starting_structure": "a calculated one from the Alexandria database"}, "ground_state": {"method": "r²SCAN", "program": "dft", "energy_above_hull_meV_per_atom": 4, "magnetic_order": "none"}, "notes_on_the_results": {"notes": ["Without the coupling, neither edge is a threefold level that lies clear of the other bands, so no split-off energy is given.", "Spins at the valence edge: the band's two branches lie within 1 meV of each other. Near Γ they have no splitting that is linear in k, or one with a coefficient under 0.05 eV Å. The fit gives about 0.043, which is too small to be resolved here.", "Spins at the conduction edge: the band's two branches lie within 1 meV of each other. Near the zone-boundary point k = (0, 1, 0) they have no splitting that is linear in k, or one with a coefficient under 0.05 eV Å.", "The remaining notes are on the crystal's structure and ground state.", "At its size, the gap in r²SCAN is typically 20 to 40% too narrow, by our tests, and can be under half the real one."]}, "run_times": {"this_property": ["r²SCAN+SOC single point with band energies (18 atoms, 80 k-points, with a search for the band edges over many further k-points): 62 s on 16 vCPUs (AMD EPYC)."]}}